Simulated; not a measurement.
{"formula": "Ba3LaO4", "space_group": "Pmn2_1", "property": "Bader charges", "method": {"name": "r²SCAN, with Bader's analysis of the density", "program": "our DFT code", "known_error": "In our tests on over 100 crystals, our DFT code's and VASP's mean charges of an element differed by 0.01 e in the median, and by about 0.3 e at most, in perchlorates, where our DFT code's match a calculation with all the electrons."}, "notes": ["Sites are numbered by element in the order of the structure's list, and are given only where an element's atoms differ by 0.05 e or more.", "A Bader charge is not an oxidation state: in a salt it's usually smaller, and in an alloy it also counts how the atoms share the space.", "Our own script averages the atoms' charges, and gives any maximum of the density on a bond between two like atoms of a non-metal or metalloid to those atoms.", "Electrons between the atoms, as in an electride, count as an atom's unless the density has a maximum there.", "The remaining notes are on the crystal's structure and ground state.", "Without a U, r²SCAN can turn an insulating oxide or halide with moments into a metal.", "r²SCAN can give a metal moments that are too large, or that the real one lacks, and can choose the wrong order."], "caution": "The crystal's structure or ground state is in some doubt; see the notes after the results.", "values": {"mean_charges_e": {"Ba": 1.3, "La": 1.96, "O": -1.46}, "charges_of_unlike_sites_e": {"Ba1": 1.2, "Ba2": 1.35}, "mean_basin_volumes_Å3": {"Ba": 30.8, "La": 23.1, "O": 19.3}}, "structure": {"cell": {"a": 9.06, "b": 7.936, "c": 5.358}, "sites": [["Ba", "2a", 0, 0.1654, 0], ["Ba", "4b", 0.2476, 0.3407, 0.4992], ["La", "2a", 0, 0.8297, 0.5084], ["O", "2a", 0, 0.1245, 0.4975], ["O", "2a", 0, 0.8366, 0.9703], ["O", "4b", 0.2287, 0.6996, 0.4976]], "relaxed_in": "r²SCAN", "starting_structure": "a calculated one from the Alexandria database"}, "ground_state": {"method": "r²SCAN", "program": "our DFT code", "energy_above_hull_meV_per_atom": 83, "magnetic_order": "ferromagnetic", "kind_of_order_is_decided_in_this_method": false}, "notes_on_the_results": {"notes": ["The remaining notes are on the crystal's structure and ground state.", "The magnetic order is undecided, since no order with opposed spins was tried."]}, "run_times": {"this_property": ["Our DFT code, r²SCAN single point with Bader charges (16 atoms, 224 k-points, spin-polarised): 87 s on 16 vCPUs (AMD EPYC)."]}}